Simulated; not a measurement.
{"formula": "Ta4FeGa", "space_group": "P4/mcc", "property": "Bader charges", "method": {"name": "r²SCAN, with Bader's analysis of the density", "program": "our DFT code", "known_error": "In our tests on over 100 crystals, our DFT code's and VASP's mean charges of an element differed by 0.01 e in the median, and by about 0.3 e at most, in perchlorates, where our DFT code's match a calculation with all the electrons."}, "notes": ["A Bader charge is not an oxidation state: in a salt it's usually smaller, and in an alloy it also counts how the atoms share the space.", "Our own script averages the atoms' charges, and gives any maximum of the density on a bond between two like atoms of a non-metal or metalloid to those atoms.", "Electrons between the atoms, as in an electride, count as an atom's unless the density has a maximum there.", "The values leave out spin–orbit coupling.", "The remaining notes are on the crystal's structure and ground state.", "r²SCAN puts the magnetic metals Cr, Fe and Co too low in energy beside many of their compounds, so one that has been made can seem unstable, most of all where that element is among its competing phases.", "r²SCAN can give a metal moments that are too large, or that the real one lacks, and can choose the wrong order."], "structure": {"cell": {"a": 6.273, "c": 4.993}, "sites": [["Ta", "8m", 0.1476, 0.3316, 0], ["Fe", "2a", 0, 0, 0.25], ["Ga", "2c", 0.5, 0.5, 0.25]], "relaxed_in": "r²SCAN", "starting_structure": "a calculated one, made by putting other elements into a structure from the Materials Project or the Crystallography Open Database and relaxing it with the learned potential PET-OMat"}, "values": {"mean_charges_e": {"Ta": 0.61, "Fe": -1.3, "Ga": -1.13}, "mean_basin_volumes_Å3": {"Ta": 16.7, "Fe": 14.5, "Ga": 16.8}}, "ground_state": {"method": "r²SCAN", "program": "our DFT code", "energy_above_hull_meV_per_atom": 25, "magnetic_order": "antiferromagnetic"}, "run_times": {"this_property": ["Our DFT code, r²SCAN single point with Bader charges (24 atoms, 250 k-points, spin-polarised): 92 s on 16 vCPUs (AMD EPYC)."]}}